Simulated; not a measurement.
{"fragment": "CH3C(CH2)OH", "formula": "C3H6O", "face": "RuAl(100)", "about": "Part of a network of reactions for the thermal atomic layer deposition of RuAl on itself. The slab was cut from the crystal at rev-vdW-DF2's lattice (a = 2.993 Å), and is 8.8 Å thick, with its lowest 57% of atoms held and Al outermost. In rev-vdW-DF2 it had the lowest surface energy of 8 endings of 5 low-index faces that aren't polar, each in its smallest cell, at chemical potentials midway between those of the film's equilibria with its two neighbouring solids. In rev-vdW-DF2's tests of this slab with Cl, CO and an adatom, a finer k-mesh than the energies' moved an energy of adsorption by up to 0.02 eV (0.9%), a wider cell (where the site was the same) by 0.02 eV (0.9%), and more held layers by 0.02 eV (1.2%), where the percentages are of those energies' mean size.", "method": "Plane-wave PAW DFT. rev-vdW-DF2 made the structures and vibrations, from starts that learned potentials proposed, and r²SCAN+rVV10, optB88-vdW and RPBE are single points on those structures. optB88-vdW is close kin to rev-vdW-DF2, so their agreement shows little, and RPBE has no dispersion, so it binds large fragments too weakly. A star marks what is adsorbed. Each fragment is alone in its cell on a clean face, where a film that grows is crowded and rough. Energies are electronic, with no zero-point energy unless they say so. The slab is Al48Ru36, with its lowest 48 atoms held, in a cell of 1.07 nm² by 25 Å, with a dipole correction. Its k-mesh is 2×2 shifted for structures and 3×3 for energies, which are extrapolated from a Gaussian smearing of 0.2 eV. Each energy had a search for lower electronic states. rev-vdW-DF2's also tested for a magnet, and the other methods have spin only where it found one. Free molecules and solids were relaxed in rev-vdW-DF2 too, in cells and meshes of their own, and each method has one cutoff for them and the slab. Atoms count as bonded within 1.22 times the sum of their covalent radii plus 0.1 Å, and hollows of different stacking aren't told apart. Wavenumbers are with the slab held still, so by the reduced mass the stretch of a bond to one of its atoms is too low, by up to about half where that atom is much the lighter.", "search": "The learned potential PET-MAD relaxed 112 starts, which were made by docking it at random sites. It then tried 64 changes to the lowest. Another learned potential relaxed 144 more starts. DFT relaxed 2 of the proposed structures.", "known_errors": ["Against 9 binding energies of H, O and small molecules on Ru, Rh and Ir, derived from measurements, the mean absolute error was 0.33 eV (29% of the mean size) in rev-vdW-DF2, 0.49 (43%) in r²SCAN+rVV10, 0.33 (29%) in optB88-vdW and 0.29 (25%) in RPBE. In rev-vdW-DF2, all of them were too strong. RPBE's error is mostly that of NH₃ and two alkanes, which it binds too weakly or not at all. In rev-vdW-DF2, 7 differences between them of over 0.2 eV (0.61 on average) were 25% off, and 100% had the right sign. So rev-vdW-DF2 missed our pass mark (0.2 eV and 25%, with differences under 50% off and 85% right in sign). Trends between faces are barely tested. No measured case had a halogen, a precursor or a large ligand, or was on Mo or a compound.", "A random 75 early fragments were searched again, about three times as hard and from another seed. In rev-vdW-DF2 that found a state over 0.1 eV lower (3% of a mean formation energy) in 6 of them, by at most 0.8 eV. The larger ones among them had had about 50 to 65 starts on PET-MAD, where later ones have 112."], "adsorption_energy_eV": {"reaction": "CH3C(CH2)OH(g) → CH3C(CH2)OH*", "rev-vdW-DF2": -1.35, "r²SCAN+rVV10": -1.28, "optB88-vdW": -1.48, "RPBE": -0.54, "range": "0.94 eV, 81% of their mean size (0.20 eV without RPBE)", "signs": "agree"}, "formation_energy_eV": {"reaction": "3 CH4(g) + H2O(g) → CH3C(CH2)OH* + 4 H2(g)", "rev-vdW-DF2": 1.99, "r²SCAN+rVV10": 2.45, "optB88-vdW": 1.83, "RPBE": 3.18, "range": "1.35 eV, 57% of their mean size (0.62 eV without RPBE)", "signs": "agree"}, "desorption": {"about": "Whole, by detailed balance with an ideal gas, assuming that every collision sticks with no barrier, on 15 sites a nm². It may react sooner. The adsorbate's atoms vibrate harmonically on a rigid slab, with imaginary modes and those under 50 cm⁻¹ raised to that, which understates the entropy of what is loosely bound.", "°C": [200, 300, 400], "rev-vdW-DF2_zero_point_change_on_adsorbing_eV": -0.03, "free_energy_of_adsorption_at_10_Pa_eV": {"rev-vdW-DF2": [-0.02, 0.26, 0.54], "r²SCAN+rVV10": [0.06, 0.34, 0.61], "optB88-vdW": [-0.15, 0.13, 0.41]}, "log10_rate_constant_per_s": {"rev-vdW-DF2": [3.8, 6.3, 8.0], "r²SCAN+rVV10": [4.6, 6.9, 8.5], "optB88-vdW": [2.4, 5.1, 7.0], "range": [2.2, 1.8, 1.5]}, "unbound_at_this_structure_or_too_weakly_bound_for_a_rate_in": ["RPBE"]}, "in_rev-vdW-DF2": {"bonded": "C to 1 Al (×2); O to 1 Al", "bonds_to_the_slab_Å": {"C1–Al(s)": [2.07], "C4–Al(s)": [2.07], "O9–Al(s)": [1.97]}, "own_bonds_Å": {"C1–C4": 1.54, "C4–C5": 1.51, "C4–O9": 1.55}, "bader_charge_e": -1.6, "bader_charges_e": {"C1": -0.62, "C4": -0.23, "C5": 0.03, "O9": -1.2}, "work_function_eV": {"clean": 3.36, "with_it": 3.42}, "largest_move_of_a_slab_atom_Å": 0.29, "wavenumbers_cm-1": "124 131 146 203 254 300 342 354 426 464 553 562 655 852 955 1006 1039 1087 1134 1190 1347 1357 1421 1430 2819 2875 2919 2949 2989 3519", "poses_and_their_eV_above_it_on_the_structures_mesh": [["C to 1 Al (×2); O to 1 Al", 0.0], ["C to 1 Al (×2); O to 1 Al", 0.55]], "structure_Å": "C1 0.00 0.00 2.15; H2 0.38 -0.85 2.75; H3 -0.84 0.42 2.73; C4 1.07 1.11 2.04; C5 1.16 2.00 3.26; H6 1.33 1.43 4.19; H7 1.98 2.74 3.16; H8 0.22 2.56 3.38; O9 2.46 0.45 1.93; H10 2.53 -0.28 2.59; Al(s) -0.68 -0.51 0.27; Al(s) 0.86 1.93 0.16; Al(s) 3.24 0.30 0.13"}, "run_times": ["a search for a fragment's poses with the learned potential PET-MAD (94 atoms): 979 s on 16 vCPUs (AMD EPYC).", "relaxations with a learned potential, and not DFT (94 atoms): 20 s on one shared H100.", "rev-vdW-DF2 relaxation of a slab, 3 runs (84 to 94 atoms): 28 to 114 s each on 16 vCPUs (AMD EPYC, Intel Xeon).", "rev-vdW-DF2 single point on a slab, with a search for lower electronic states, 3 runs (84 to 94 atoms): 19 to 270 s each on 16 vCPUs (AMD EPYC).", "r²SCAN+rVV10 single point on a slab, with a search for lower electronic states, 2 runs (84 to 94 atoms): 89 to 170 s each on 16 vCPUs (AMD EPYC).", "optB88-vdW single point on a slab, with a search for lower electronic states, 2 runs (84 to 94 atoms): 42 to 70 s each on 16 vCPUs (AMD EPYC).", "RPBE single point on a slab, with a search for lower electronic states, 2 runs (84 to 94 atoms): 21 to 43 s each on 16 vCPUs (AMD EPYC).", "rev-vdW-DF2 force constants of an adsorbate by finite differences in the DFT code, 2 runs (94 atoms): 373 to 553 s each on 16 vCPUs (AMD EPYC)."]}